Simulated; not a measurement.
{"formula": "U(PO4)F", "space_group": "Pnma", "property": "electric field gradients and quadrupole couplings", "method": {"name": "r²SCAN+U (U = 1 eV on uranium)", "program": "dft", "known_error": "In our tests on 74 crystals, none a known magnet or with a U, 83 quadrupole couplings lay typically 10% from the measured ones, but small ones can be far off, and in four salts with nearly degenerate d orbitals Fe's Mössbauer splittings were mostly 1.6 to 3 times too large."}, "notes": ["The gradients are for atoms at rest. Vzz is the tensor's principal value of largest size. A coupling is the size of eQVzz/h, for the isotope's tabulated quadrupole moment Q (Stone, IAEA, INDC(NDS)-0833, 2021). A site's number counts its element's sites in the structure's order.", "Spin–orbit coupling is left out, which can move the gradients at and beside U. In our tests it moved some heavy elements' by next to nothing, and Bi's in Bi₂Se₃ by over half.", "The gradients are those of the magnetic state, whose order, uneven filling of the orbitals or slight distortion can give a site a gradient or an asymmetry that the structure's symmetry forbids. Where it makes a site's atoms differ, the largest is given. An NQR line leaves out the hyperfine field of that order, which would split it.", "The remaining notes are on the crystal's structure and ground state.", "The ground state's moments on uranium are the spins alone, without the orbital moments that spin–orbit coupling brings. The real moments on uranium, and their order, may be quite different, or they may vanish.", "In our tests on UO₂, CeO₂ and CeF₃, the gap in r²SCAN+U was about 1 to 3 eV too narrow (against the measured gaps in Chen and Kaltsoyannis, J. Phys. Chem. C 126, 11426, 2022; Lukens et al., Chemical Science, 2023; and Itoh et al., Journal of Luminescence, 2009).", "With spin–orbit coupling a gap in r²SCAN+U is usually too narrow, so it needn't be nearer the real one than the gap without.", "r²SCAN+U can choose the wrong magnetic order, or give one to a crystal that really has none."], "caution": "The crystal's structure or ground state is in some doubt; see the notes after the results.", "structure": {"cell": {"a": 8.675, "b": 6.993, "c": 6.399}, "sites": [["U", "4c", 0.0542, 0.25, 0.1454], ["P", "4c", 0.4023, 0.25, 0.8216], ["O", "4c", 0.0133, 0.25, 0.4954], ["O", "4c", 0.2353, 0.25, 0.893], ["O", "8d", 0.0655, 0.5773, 0.174], ["F", "4c", 0.2952, 0.25, 0.307]], "relaxed_in": "r²SCAN+U (U = 1 eV on uranium)", "starting_structure": "a calculated one from the Open Quantum Materials Database"}, "values": {"sites": {"U": {"Vzz_1e21_V_per_m2": null}, "P": {"Vzz_1e21_V_per_m2": 2.18, "asymmetry": 0.5}, "O1": {"Vzz_1e21_V_per_m2": 8.93, "asymmetry": 0.2, "Vzz_axis": "towards a neighbouring P", "isotope": "17O", "quadrupole_coupling_size_MHz": 5.53, "highest_NQR_line_MHz": 1.64}, "O2": {"Vzz_1e21_V_per_m2": 9.01, "asymmetry": 0.21, "Vzz_axis": "towards a neighbouring P", "isotope": "17O", "quadrupole_coupling_size_MHz": 5.58, "highest_NQR_line_MHz": 1.66}, "O3": {"Vzz_1e21_V_per_m2": 8.73, "asymmetry": 0.37, "Vzz_axis": "towards a neighbouring P", "isotope": "17O", "quadrupole_coupling_size_MHz": 5.41, "highest_NQR_line_MHz": 1.58}, "F": {"Vzz_1e21_V_per_m2": 6.37, "asymmetry": 0.51}}}, "ground_state": {"method": "r²SCAN+U", "program": "dft", "energy_above_hull_meV_per_atom": 0, "magnetic_order": "antiferromagnetic"}, "notes_on_the_results": {"notes": ["In 10²¹ V/m², Vzz comes out as −15.3 (asymmetry 0.40) at U. That isn't given as a value, since the f shell may be partly filled, and this calculation can't be relied on for which of its orbitals are filled.", "By Löwdin's projections, O1's p orbital along the axis of Vzz holds 1.53 electrons, and the two across it 1.75 each on average; O2's p orbital along the axis of Vzz holds 1.53 electrons, and the two across it 1.75 each on average; O3's p orbital along the axis of Vzz holds 1.53 electrons, and the two across it 1.75 each on average. These counts move charge from anions to cations, so they compare only between sites with like neighbours, and to about 0.03 electron. In our tests such counts followed large changes of a gradient, but not always those of about 10%.", "The remaining notes are on the crystal's structure and ground state.", "An order of the f orbitals shifts atoms by up to 0.05 Å, which is averaged out in the structure that is given.", "The electrons with a U may settle in several states, and this is the lowest that a search found in this cell."]}, "run_times": {"this_property": ["r²SCAN+U single point with electric field gradients (28 atoms, 96 k-points, spin-polarised): 3.0 min on 16 vCPUs (Intel Xeon).", "r²SCAN+U single point (28 atoms, 96 k-points, spin-polarised): 2.6 min on 16 vCPUs (Intel Xeon).", "Together these used 90 vCPU-minutes."]}}